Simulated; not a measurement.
{"formula": "Hf2ZrFeIr2Al3", "space_group": "Cm", "property": "Mössbauer parameters", "of": {"nucleus": "193Ir"}, "method": {"name": "r²SCAN", "program": "dft", "known_error": "These runs use the DFT code's usual PAW data, as the ground state did."}, "notes": ["The hyperfine field rests on the calculated magnetic order, leaves out its orbital and dipolar parts, which can be as large, and isn't given as a value. It has hardly been tested at this nucleus, and may be several times off.", "Spin–orbit coupling is left out, which can move the gradients at and beside Hf and Ir. In our tests it moved some heavy elements' by next to nothing, and Bi's in Bi₂Se₃ by over half.", "The gradients are those of the magnetic state, whose order, uneven filling of the orbitals or slight distortion can give a site a gradient or an asymmetry that the structure's symmetry forbids.", "The remaining notes are on the crystal's structure and ground state.", "The crystal's structure is within 0.1 Å of space group Imm2.", "r²SCAN puts the magnetic metals Cr, Fe and Co too low in energy beside many of their compounds, so one that has been made can seem unstable, most of all where that element is among its competing phases.", "A non-collinear magnetic order, of which none was calculated, may be lower.", "r²SCAN can give a metal moments that are too large, or that the real one lacks, and can choose the wrong order."], "caution": "The crystal's structure or ground state is in some doubt; see the notes after the results.", "structure": {"cell": {"a": 9.83, "b": 12.463, "c": 6.737, "beta": 133.26}, "sites": [["Hf", "4b", 0, 0.1985, 0], ["Hf", "4b", 0.0013, 0.1982, 0.4968], ["Zr", "2a", 0.4029, 0, 0.8998], ["Zr", "2a", 0.4048, 0, 0.4033], ["Fe", "2a", 0.8013, 0, 0.8143], ["Fe", "2a", 0.8027, 0, 0.2865], ["Ir", "4b", 0.3011, 0.1669, 0.0494], ["Ir", "4b", 0.3019, 0.1694, 0.5489], ["Al", "2a", 0.0519, 0, 0.8006], ["Al", "2a", 0.0635, 0, 0.3108], ["Al", "4b", 0.1718, 0.3684, 0.9203], ["Al", "4b", 0.178, 0.3744, 0.4251]], "relaxed_in": "r²SCAN", "starting_structure": "a calculated one from the Open Quantum Materials Database"}, "values": {"sites": {"Ir1": {"isomer_shift_mm_per_s": 1.79, "quadrupole_splitting_mm_per_s": 6.08, "Vzz_1e21_V_per_m2": 39.3, "asymmetry": 0.14, "Vzz_axis": "along c", "contact_hyperfine_field_T": null}, "Ir2": {"isomer_shift_mm_per_s": 1.82, "quadrupole_splitting_mm_per_s": 6.21, "Vzz_1e21_V_per_m2": 40.3, "asymmetry": 0.06, "Vzz_axis": "along c", "contact_hyperfine_field_T": null}}, "mean_isomer_shift_mm_per_s": 1.81}, "ground_state": {"method": "r²SCAN", "program": "dft", "energy_above_hull_meV_per_atom": 77, "magnetic_order": "antiferromagnetic"}, "notes_on_the_results": {"notes": ["The parameters are for atoms at rest. Velocities are for the γ ray of 73 keV. The splitting has the sign of eQVzz, for the ground level's tabulated quadrupole moment Q of +751 mb (Stone, IAEA, INDC(NDS)-0833, 2021). A site's number counts its element's sites in the structure's order.", "At Ir1 the calculation gives a contact hyperfine field of size 0.7 T.", "At Ir2 the calculation gives a contact hyperfine field of size 4.5 T.", "By Löwdin's projections in the DFT code, Ir1's d orbitals hold 8.03 electrons, and dxy + dx²−y² − (dxz + dyz)/2 − dz² is +0.03, with z along the axis of Vzz; Ir2's d orbitals hold 8.03 electrons, and dxy + dx²−y² − (dxz + dyz)/2 − dz² is +0.03, with z along the axis of Vzz. These counts move charge from anions to cations, so they compare only between sites with like neighbours, and to about 0.03 electron. A positive imbalance makes Vzz more positive, but uneven p orbitals, which aren't counted, often outweigh it.", "The isomer shift is against Ir metal, from the density at the nucleus by a straight line that is fitted to the measured shifts of 7 sites. So few sites make the known error itself unsure, and five of them are complex ions, which we calculated in salts of our own choice.", "The remaining notes are on the crystal's structure and ground state.", "The crystal's relaxation began in space group Amm2 with 9 atoms in the primitive cell, and didn't keep that symmetry.", "Against the structure on which the magnetic orders were first compared, the lowest one's relaxation strains the crystal by up to 1.1% and shifts atoms by up to 0.10 Å."]}, "run_times": {"this_property": ["r²SCAN single point with electric field gradients (36 atoms, 192 k-points, spin-polarised): 12 min on 16 vCPUs (Intel Xeon).", "r²SCAN single point with electric field gradients on a coarser k-mesh as a check (36 atoms, 96 k-points, spin-polarised): 8.9 min on 16 vCPUs (Intel Xeon).", "r²SCAN single point (36 atoms, 192 k-points, spin-polarised): 17 min on 16 vCPUs (AMD EPYC).", "Together these used 10 vCPU-hours."]}}